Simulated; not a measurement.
{"formula": "ZrO2", "space_group": "Fm-3m", "property": "band gap", "method": {"name": "HSE06, without phonons or spin–orbit coupling, but for the values that name the coupling", "program": "dft"}, "notes": ["The remaining notes are on the crystal's structure and ground state.", "A real form can lie above another if it is made at high pressure or temperature. DFT can also misrank two forms, as r²SCAN puts rutile above anatase, and hcp Co above bcc."], "structure": {"cell": {"a": 5.089}, "sites": [["Zr", "4a", 0, 0, 0], ["O", "8c", 0.25, 0.25, 0.25]], "relaxed_in": "r²SCAN", "starting_structure": "a measured one from the Crystallography Open Database"}, "values": {"band_gap_eV": 4.98, "gap_type": "indirect", "valence_top_at": "X", "conduction_bottom_at": "Γ", "least_direct_gap_eV": 5.38, "least_direct_gap_at": "X", "band_gap_with_spin_orbit_eV": 4.98}, "measured": ["Measured: band gap 5.8 eV (cubic fluorite, indirect).", "Measured on ZrO2 (monoclinic, P21/c): smallest direct gap 5.3 eV (electron energy loss spectroscopy)."], "ground_state": {"method": "r²SCAN", "program": "dft", "energy_above_hull_meV_per_atom": 56, "band_gap_eV": 3.89, "magnetic_order": "none"}, "notes_on_the_results": {"notes": ["Spin–orbit coupling doesn't change the gap in r²SCAN on this structure, and so is taken not to change HSE06's.", "The remaining notes are on the crystal's structure and ground state.", "The crystal lies 56 meV per atom above another structure of this formula, a measured one (COD 2300296) in space group P2_1/c."], "on_the_method": {"known_error": "In our tests on crystals other than halides to which it gave 4 to 6 eV, HSE06 missed 14 measured band gaps by 0.4 eV on average, nearly always too narrow, and 28 edges of absorption by as much, either way."}}, "run_times": {"this_property": ["HSE06 single point with band energies (3 atoms, 6×6×6 k-mesh, bands at 2 k-points): 6 s on 16 vCPUs (Intel Xeon).", "r²SCAN+SOC single point with band energies (3 atoms, 7×7×7 k-mesh, with a search for the band edges): 6 s on 4 vCPUs (AMD EPYC).", "Together these used 2.0 vCPU-minutes.", "Of these, the runs added for a study of the band edges with spin–orbit coupling used 24 vCPU-seconds."]}}